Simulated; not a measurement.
{"formula": "Fe2Pt3Cu2", "space_group": "Cmmm", "property": "magnetic ground state among collinear orders", "method": {"name": "r²SCAN", "program": "dft", "known_error": "On metals of V to Ni other than oxides and halides in our tests, it told rightly whether a magnet has a net moment or is an antiferromagnet in 82 of 96, made strong magnets' net moments 14% too large on average, and gave moments to 13 of 22 that have no magnetic order. Its competing phases and elements may have used any of our builds. Put on one zero, their energies agreed within 0.13 meV per atom in nine of ten, but about one magnetic run in fifty ended in another state."}, "notes": ["The moments are spins alone, and a site's is that within a sphere whose radius is about 0.4 of its atom's shortest bond.", "A label such as Pt1 counts that element's sites, in the structure's order.", "The values with spin–orbit coupling rest on a further run, with no atom moved and the spins started along c. All the others leave it out.", "Moments that are too large can reverse the polarisation's sign, as they do in iron.", "r²SCAN puts the magnetic metals Cr, Fe and Co too low in energy beside many of their compounds, so one that has been made can seem unstable, most of all where that element is among its competing phases.", "In our tests r²SCAN made most magnetic metals' net moments too large, a few by over half. A weak moment can be several times too large, and even a large one may not be real."], "caution": "Some of these results are doubtful; see the notes after them.", "values": {"magnetic_order": "ferromagnetic", "kind_of_order_is_decided_in_this_method": true, "net_moment_μB_per_formula_unit": 7.29, "magnetisation_T": 0.9, "site_moments_μB": {"Fe": 3.28, "Pt1": 0.37, "Pt2": 0.25, "Cu": 0.05}, "spin_polarisation_at_fermi_level_percent": -42, "with_spin_orbit": {"sizes_of_spin_moments_μB": {"Fe": 3.27, "Pt": {"from": 0.25, "to": 0.36}}, "net_spin_moment_μB_per_formula_unit": 7.25}, "without_it_on_the_same_k_points": {"sizes_of_spin_moments_μB": {"Fe": 3.28, "Pt": {"from": 0.26, "to": 0.38}}, "net_spin_moment_μB_per_formula_unit": 7.31}, "list_of_orders": [{"order": "parallel spins", "energy_meV_per_magnetic_atom": 0}, {"order": "spins opposed in none of the Fe–Fe pairs at 2.60 Å, none at 2.72 Å, none at 3.88 Å and 1/3 at 6.67 Å", "energy_meV_per_magnetic_atom": 16.1}, {"order": "spins opposed in all of the Fe–Fe pairs at 2.60 Å, none at 2.72 Å, none at 3.88 Å and none at 6.67 Å", "energy_meV_per_magnetic_atom": 54}, {"order": "spins opposed in all of the Fe–Fe pairs at 2.60 Å, none at 2.72 Å, none at 3.88 Å and 1/3 at 6.67 Å", "energy_meV_per_magnetic_atom": 60}]}, "structure": {"cell": {"a": 3.883, "b": 17.946, "c": 2.715}, "sites": [["Fe", "4i", 0, 0.0726, 0], ["Pt", "2c", 0.5, 0, 0.5], ["Pt", "4j", 0, 0.3495, 0.5], ["Cu", "4i", 0, 0.2138, 0]], "relaxed_in": "r²SCAN", "starting_structure": "a calculated one from the Alexandria database"}, "ground_state": {"method": "r²SCAN", "program": "dft", "energy_above_hull_meV_per_atom": 90}, "notes_on_the_results": {"notes": ["By their coarse meshes of k-points, the list's energies can be several meV off.", "The polarisation is averaged over about 0.1 eV, and is negative since it favours the minority spin.", "This is the lowest state found from 15 collinear starts. The list's distances and energies, per Fe, are from rougher runs with fewer k-points, on the structure relaxed from parallel spins. With the two compared states relaxed and with the full k-points, the best other state lies 13.8 meV per Fe higher. The list leaves out further states, from +70 up."]}}